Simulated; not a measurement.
{"formula": "Tl3Mn2CrTe6", "space_group": "C2/m", "property": "magnetic ground state among collinear orders", "method": {"name": "r²SCAN+rVV10", "program": "dft", "known_error": "On metals of V to Ni other than oxides and halides in our tests, it told rightly whether a magnet has a net moment or is an antiferromagnet in 82 of 96, made strong magnets' net moments 14% too large on average, and gave moments to 13 of 22 that have no magnetic order. Its competing phases and elements may have used any of our builds. Put on one zero, their energies agreed within 0.13 meV per atom in nine of ten, but about one magnetic run in fifty ended in another state."}, "notes": ["The moments are spins alone, and a site's is that within a sphere whose radius is about 0.4 of its atom's shortest bond.", "A label such as Te1 counts that element's sites, in the structure's order.", "The values with spin–orbit coupling rest on a further run, with no atom moved and the spins started along c. All the others leave it out.", "The polarisation is averaged over about 0.1 eV.", "Moments that are too large can reverse the polarisation's sign, as they do in iron.", "In our tests, without rVV10, r²SCAN made most magnetic metals' net moments too large, a few by over half. A weak moment can be several times too large, and even a large one may not be real."], "caution": "Some of these results are doubtful; see the notes after them.", "values": {"magnetic_order": "ferromagnetic", "kind_of_order_is_decided_in_this_method": true, "net_moment_μB_per_formula_unit": 11.41, "magnetisation_T": 0.39, "site_moments_μB": {"Mn": 4.2, "Cr": 3.3, "Te1": -0.1, "Te2": -0.12}, "spin_polarisation_at_fermi_level_percent": 83, "with_spin_orbit": {"sizes_of_spin_moments_μB": {"Mn": 4.2, "Cr": 3.31}, "net_spin_moment_μB_per_formula_unit": 11.35}, "without_it_on_the_same_k_points": {"sizes_of_spin_moments_μB": {"Mn": 4.2, "Cr": 3.29}, "net_spin_moment_μB_per_formula_unit": 11.25}, "list_of_orders": [{"order": "parallel spins", "energy_meV_per_magnetic_atom": 0}, {"order": "spins opposed in none of the Mn–Mn pairs at 4.13 Å, none of the Cr–Mn pairs at 4.13 Å and half of the Mn–Mn pairs at 7.99 Å", "energy_meV_per_magnetic_atom": 36}, {"order": "spins opposed in 2/3 of the Mn–Mn pairs at 4.13 Å, 1/3 of the Cr–Mn pairs at 4.13 Å and all of the Mn–Mn pairs at 7.99 Å", "energy_meV_per_magnetic_atom": 65}, {"order": "Cr opposed to Mn (spins opposed in none of the Mn–Mn pairs at 4.13 Å, all of the Cr–Mn pairs at 4.13 Å and none of the Mn–Mn pairs at 7.99 Å)", "energy_meV_per_magnetic_atom": 83}, {"order": "spins opposed in all of the Mn–Mn pairs at 4.13 Å, half of the Cr–Mn pairs at 4.13 Å and none of the Mn–Mn pairs at 7.99 Å", "energy_meV_per_magnetic_atom": 102}]}, "structure": {"cell": {"a": 7.157, "b": 12.39, "c": 7.989, "beta": 107.23}, "sites": [["Tl", "2a", 0, 0, 0], ["Tl", "4g", 0, 0.3338, 0], ["Mn", "4h", 0, 0.1666, 0.5], ["Cr", "2d", 0, 0.5, 0.5], ["Te", "4i", 0.2379, 0, 0.6965], ["Te", "8j", 0.2291, 0.3359, 0.6951]], "relaxed_in": "r²SCAN+rVV10", "starting_structure": "a calculated one from the Alexandria database"}, "ground_state": {"method": "r²SCAN+rVV10", "program": "dft", "energy_above_hull_meV_per_atom": 2}, "notes_on_the_results": {"notes": ["By their coarse meshes of k-points, the list's energies can be several meV off.", "This is the lowest state found from 15 collinear starts. The list's distances and energies, per Mn or Cr atom, are from rougher runs with fewer k-points, on the structure relaxed from parallel spins. With the two compared states relaxed and with the full k-points, the best other state of short period (spins opposed in 2/3 of the Mn–Mn pairs at 4.13 Å, 1/3 of Cr–Mn at 4.13 Å and all of Mn–Mn at 7.99 Å) lies 66 meV per Mn or Cr atom higher. An order that turns over less often, as with two layers up and two down, or unevenly, as with one spin in four, lies closer to parallel spins, at +36 meV per Mn or Cr atom in the rougher runs, but isn't counted as the best other state. The list leaves out further states, from +71 up."]}}